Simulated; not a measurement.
{"formula": "Sr2Ag3Sn", "space_group": "Pmc2_1", "property": "optical response and colour of a metal", "method": {"name": "r²SCAN", "program": "dft", "known_error": "In our tests on 21 metals, its reflectance near 633 nm missed the measured one by 4 percentage points in the median, but by 19 to 28 in copper, TiN and AuAl₂, and in an earlier test by 38 in VN."}, "notes": ["The spectrum is that of independent particles, without local fields or spin–orbit coupling. The free electrons' damping isn't calculated, but taken as 0.1 eV. The transitions between bands are smeared by 0.1 eV, and their lifetimes, which would smooth peaks and dips, are left out.", "A reflectance is a flat surface's at normal incidence, and the colour is that of its mirror reflection in daylight. They and ε are means over polarisations. The film is free-standing and has that mean ε, and the sunlight is AM1.5G. The sphere is far smaller than the wavelength, and a value for a range is a mean over photon energy.", "r²SCAN puts the filled d bands of Ag too high, so any transitions from them begin too low, in a true metal by some tenths of an eV.", "The lowest plasmon is taken as the first energy at which ε₁ rises through zero with an ε₂ under 2, or under 5 if that zero is sharp. The strongest peak of energy loss can lie far higher. Over 8 eV ε₁ often grazes zero, so the plasmon can be many eV wide, and another zero could have counted. Its energy hasn't been tested against measurement."], "values": {"unscreened_plasma_energy_of_free_electrons_eV": 2.76, "least_unscreened_plasma_energy_over_polarisations_eV": 2.05, "polarisation_of_plasmon_and_onset": "along b", "lowest_plasmon_eV": 8.97, "interband_onset_eV": null, "reflectance_percent": {"450 nm": 55, "550 nm": 60, "633 nm": 57, "650 nm": 57}, "permittivity_at_633_nm": {"ε1": -3.6, "ε2": 18}, "interband_ε2": {"0.5 eV": 32, "0.75 eV": 37, "1 eV": 28, "1.25 eV": 23, "1.5 eV": 23, "2 eV": 18, "3 eV": 6.7, "5 eV": 4.4}, "plasmonic_quality_−ε1/ε2_at_633_nm": 0.2, "colour_CIELAB": {"L*": 81, "a*": -4, "b*": 4, "C*": 6}, "sunlight_absorbed_by_an_opaque_piece_percent": 43, "daylight_through_a_10_nm_film_percent": 28, "width_of_hyperbolic_range_eV": 0.0, "absorption_of_a_small_sphere_in_water_um2_per_um3": {"400 to 700 nm": 25, "700 to 1350 nm": 5.7}, "mean_interband_ε2_from_800_to_2500_nm": 28}, "structure": {"cell": {"a": 4.876, "b": 8.302, "c": 7.883}, "sites": [["Sr", "2a", 0, 0.0503, 0], ["Sr", "2b", 0.5, 0.4588, 0.0071], ["Ag", "2a", 0, 0.3339, 0.7011], ["Ag", "2a", 0, 0.3362, 0.3039], ["Ag", "2b", 0.5, 0.1606, 0.3178], ["Sn", "2b", 0.5, 0.1694, 0.6948]], "relaxed_in": "r²SCAN", "starting_structure": "a calculated one, made by putting other elements into a structure from the Materials Project or the Crystallography Open Database and relaxing it with the learned potential PET-OMat"}, "ground_state": {"method": "r²SCAN", "program": "dft", "energy_above_hull_meV_per_atom": 34, "magnetic_order": "none"}, "notes_on_the_results": {"notes": ["The free electrons' plasma energy is 2.76 eV (2.8 along a, 3.2 along b and 2.1 along c). The plasmon is given for light polarised along b, where the crystal conducts best. That polarisation's ε₁ first rises through zero at 0.63 eV, but with an ε₂ of 43 that is too damped to count as a plasmon. The lowest zero that is sharp, or has little loss, is the plasmon at 8.97 eV.", "For light polarised along b, the ε₂ of the transitions between bands is already over 1 at 0.3 eV, the lowest energy that is looked at, so no onset is given. A clear window, in which it stays under 1 just above the plasmon, is looked for only where the plasmon lies under 5 eV.", "At 633 nm, by axis, ε is −7.8 + 20i along a, −5.2 + 16i along b and 2.2 + 19i along c. Depending on the polarisation, it reflects 62% along a, 57% along b and 51% along c, a contrast of 11 points.", "The absorption of a small sphere of it in water has no strong, clear peak between 0.5 and 5 eV, but rises to 86 μm² per μm³ by 5 eV. The sphere's plasmon needs ε₁ near −3.5 and a small ε₂.", "From 0.81 eV to 2.16 eV, ε₁ is negative for one polarisation and positive for another, and that is the widest of several such stretches. But to count as hyperbolic it has to be larger in size than ε₂ in both, and no such range is 0.05 eV wide. Within that stretch it comes nearest at 1.44 eV, where ε is 3.6 + 25i along a, −10 + 23i along b and 9.7 + 21i along c."]}, "run_times": {"this_property": ["r²SCAN single point with independent-particle optics (12 atoms, 180 k-points, 45-point k-mesh for the optics, 201 bands, k·p interpolation between the k-points): 2.7 min on 4 vCPUs (AMD EPYC)."]}}